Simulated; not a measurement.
{"series": "addition to dangling bonds, as the crystal changes (reaction: C₂H₂(g) → C₂H₂*; face: (001)-2×1; cover of the other sites: none; site: neighbouring atoms of two dimers in one row)", "what_changes": "the crystal", "about": "These values are gathered from the members' own records, and the series may have further members that aren't given here. A pair of members is compared in the methods that have both. The methods disagree on it if two put it in opposite orders, each by more than any stated margin, and it's otherwise too close to tell if one is within that margin. Signs are counted likewise. A percentage is null where the mean size is within the margin. Agreement between methods doesn't show that they're right.", "quantities": [{"quantity": "the adsorption energy, in eV", "methods_and_checks": ["Plane-wave PAW DFT on slabs in the DFT code, with no zero-point terms. A learned potential proposed the structures, r²SCAN+rVV10 converged them, and any other method is a single point on those. This sort of step missed our check against measurements. Against the measured activation energy of acetylene's sticking on Si(001), with zero-point terms added and the lowest of our mechanisms, r²SCAN+rVV10 was 0.50 eV too low (311% of its size). On the same structures the error was 0.48 eV (302%) in HSE06-D3(BJ), 0.41 eV (255%) in rev-vdW-DF2, 0.01 eV (6%) in RPBE. An apparent activation energy of sticking is only a rough measure of the saddle's energy from the gas. RPBE has no dispersion term, so can put a state that dispersion binds, as it does a large adsorbed molecule, far too high. The methods' agreement is therefore also counted without it."], "members": [{"member": "Ge, at neighbouring atoms of two dimers in one row (bare Ge and bare Ge)", "r²SCAN+rVV10": -0.53, "HSE06-D3(BJ)": -0.55, "rev-vdW-DF2": -0.4, "RPBE": 0.01}, {"member": "Si, at neighbouring atoms of two dimers in one row (bare Si and bare Si)", "note": "Its own record lists a doubt.", "r²SCAN+rVV10": -0.73, "HSE06-D3(BJ)": -0.74, "rev-vdW-DF2": -0.62, "RPBE": -0.16}], "agreement": {"margin": 0.03, "all methods but RPBE": {"on_each_member's_sign": {"agree": 2, "disagree": 0}, "on_each_pair's_order": {"agree": 1, "disagree": 0}}, "all methods": {"on_each_member's_sign": {"agree": 1, "disagree": 0, "too_close_to_tell": 1}, "on_each_pair's_order": {"agree": 1, "disagree": 0}}, "HSE06-D3(BJ) against r²SCAN+rVV10": {"on_each_member's_sign": {"agree": 2, "disagree": 0}, "on_each_pair's_order": {"agree": 1, "disagree": 0}, "mean_difference": -0.015, "mean_absolute_difference_as_percent_of_the_mean_size": 2.4, "mean_absolute_difference_in_changes_between_members_as_percent_of_their_mean_size": 5.0}, "rev-vdW-DF2 against r²SCAN+rVV10": {"on_each_member's_sign": {"agree": 2, "disagree": 0}, "on_each_pair's_order": {"agree": 1, "disagree": 0}, "mean_difference": 0.12, "mean_absolute_difference_as_percent_of_the_mean_size": 19.0, "mean_absolute_difference_in_changes_between_members_as_percent_of_their_mean_size": 10.0}, "RPBE against r²SCAN+rVV10": {"on_each_member's_sign": {"agree": 1, "disagree": 0, "too_close_to_tell": 1}, "on_each_pair's_order": {"agree": 1, "disagree": 0}, "mean_difference": 0.555, "mean_absolute_difference_as_percent_of_the_mean_size": 88.1, "mean_absolute_difference_in_changes_between_members_as_percent_of_their_mean_size": 15.0}}}, {"quantity": "the reaction energy, in eV", "methods_and_checks": ["Plane-wave PAW DFT on slabs in the DFT code, with no zero-point terms. A learned potential proposed the structures, r²SCAN+rVV10 converged them, and any other method is a single point on those. This sort of step missed our check against measurements. Against the measured activation energy of acetylene's sticking on Si(001), with zero-point terms added and the lowest of our mechanisms, r²SCAN+rVV10 was 0.50 eV too low (311% of its size). On the same structures the error was 0.48 eV (302%) in HSE06-D3(BJ), 0.41 eV (255%) in rev-vdW-DF2, 0.01 eV (6%) in RPBE. An apparent activation energy of sticking is only a rough measure of the saddle's energy from the gas. RPBE has no dispersion term, so can put a state that dispersion binds, as it does a large adsorbed molecule, far too high. The methods' agreement is therefore also counted without it."], "members": [{"member": "Ge, at neighbouring atoms of two dimers in one row (bare Ge and bare Ge)", "r²SCAN+rVV10": -1.81, "HSE06-D3(BJ)": -1.77, "rev-vdW-DF2": -1.52, "RPBE": -1.09}, {"member": "Si, at neighbouring atoms of two dimers in one row (bare Si and bare Si)", "note": "Its own record lists a doubt.", "r²SCAN+rVV10": -2.97, "HSE06-D3(BJ)": -2.92, "rev-vdW-DF2": -2.52, "RPBE": -2.08}], "agreement": {"margin": 0.03, "all methods but RPBE": {"on_each_member's_sign": {"agree": 2, "disagree": 0}, "on_each_pair's_order": {"agree": 1, "disagree": 0}}, "all methods": {"on_each_member's_sign": {"agree": 2, "disagree": 0}, "on_each_pair's_order": {"agree": 1, "disagree": 0}}, "HSE06-D3(BJ) against r²SCAN+rVV10": {"on_each_member's_sign": {"agree": 2, "disagree": 0}, "on_each_pair's_order": {"agree": 1, "disagree": 0}, "mean_difference": 0.045, "mean_absolute_difference_as_percent_of_the_mean_size": 1.9, "mean_absolute_difference_in_changes_between_members_as_percent_of_their_mean_size": 0.9}, "rev-vdW-DF2 against r²SCAN+rVV10": {"on_each_member's_sign": {"agree": 2, "disagree": 0}, "on_each_pair's_order": {"agree": 1, "disagree": 0}, "mean_difference": 0.37, "mean_absolute_difference_as_percent_of_the_mean_size": 15.5, "mean_absolute_difference_in_changes_between_members_as_percent_of_their_mean_size": 13.8}, "RPBE against r²SCAN+rVV10": {"on_each_member's_sign": {"agree": 2, "disagree": 0}, "on_each_pair's_order": {"agree": 1, "disagree": 0}, "mean_difference": 0.805, "mean_absolute_difference_as_percent_of_the_mean_size": 33.7, "mean_absolute_difference_in_changes_between_members_as_percent_of_their_mean_size": 14.7}}}]}